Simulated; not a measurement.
{"formula": "NiVSbO6", "space_group": "P-31c", "property": "effective masses", "method": {"name": "r²SCAN+U without spin–orbit coupling or phonons, as the bare bands' conductivity masses, averaged over each edge's carriers at 300 K", "program": "The DFT code and BoltzTraP2 26.3.1"}, "notes": ["A carrier's mass is the harmonic mean over directions.", "The distance to the next band is the least at one k-point, among the states within 0.1 eV of the edge.", "The masses are averaged over magnetic domains.", "The moments are held in their order, which a real crystal may have lost at 300 K. Another order, even of nearly the same energy, can halve or double a heavy mass.", "These masses can depend strongly on the U, and with the same U two codes differed by a quarter in one of our tests. Real carriers in such a crystal may hop as small polarons, which are left out.", "The remaining notes are on the crystal's structure and ground state.", "In our tests on oxides of divalent Mn or Ni, the gap in r²SCAN with a U was mostly too narrow, by up to 1.8 eV.", "r²SCAN+U can choose the wrong magnetic order, or give one to a crystal that really has none."], "caution": "Some of these results are doubtful; see the notes after them.", "values": {"electron_mass_mₑ": 2.0, "electron_masses_by_direction_mₑ": {"in the ab plane": 1.4, "along c": 17}, "electron_density_of_states_mass_mₑ": 5.2, "effective_density_of_conduction_states_at_300_K_per_cm3": 3e+20, "distance_to_the_next_conduction_band_of_its_spin_eV": 0.0, "hole_mass_mₑ": 5.2, "hole_masses_by_direction_mₑ": {"in the ab plane": 9.6, "along c": 2.7}, "hole_density_of_states_mass_mₑ": 6.2, "effective_density_of_valence_states_at_300_K_per_cm3": 3.8e+20, "distance_to_the_next_valence_band_of_its_spin_eV": 0.04}, "structure": {"cell": {"a": 5.021, "c": 8.791}, "sites": [["Ni", "2b", 0, 0, 0], ["V", "2c", "1/3", "2/3", 0.25], ["Sb", "2d", "2/3", "1/3", 0.25], ["O", "12i", 0.015, 0.3604, 0.1319]], "relaxed_in": "r²SCAN+U (U = 2.4 eV on Ni and 1 eV on V)", "starting_structure": "a calculated one from the Alexandria database"}, "ground_state": {"method": "r²SCAN+U", "program": "dft", "energy_above_hull_meV_per_atom": 144, "magnetic_order": "antiferromagnetic"}, "notes_on_the_results": {"notes": ["The magnetic cell is twice as large as the crystal's primitive cell. That folds the bands, so the next band can be the same one, brought from another wavevector."], "on_the_method": {"known_error": "We have no test on magnets or on bands as narrow as its holes', whose masses depend strongly on the functional and the U, and whose real carriers often hop as small polarons."}}, "run_times": {"this_property": ["r²SCAN+U single point with band energies, 9 runs (36 atoms, 160 k-points, spin-polarised): from 49 s (bands at 46 k-points) to 2.1 min (bands at 160 k-points) on 16 vCPUs (AMD EPYC), summing to 14 min.", "BoltzTraP2, band interpolation and Boltzmann transport (36 atoms, 32 bands, 597 irreducible k-points): 33 s on 4 vCPUs (AMD EPYC).", "Together these used 3.7 vCPU-hours."]}}